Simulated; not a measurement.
{"formula": "La2Fe2Al", "space_group": "P4/mbm", "property": "magnetic ground state among collinear orders", "method": {"name": "r²SCAN", "program": "dft", "known_error": "On metals of V to Ni other than oxides and halides in our tests, it told rightly whether a magnet has a net moment or is an antiferromagnet in 82 of 96, made strong magnets' net moments 14% too large on average, and gave moments to 13 of 22 that have no magnetic order. Its competing phases and elements may have used any of our builds. Put on one zero, their energies agreed within 0.13 meV per atom in nine of ten, but about one magnetic run in fifty ended in another state."}, "notes": ["The moments are spins alone, and a site's is that within a sphere whose radius is about 0.4 of its atom's shortest bond.", "Moments that are too large can reverse the polarisation's sign, as they do in iron.", "r²SCAN puts the magnetic metals Cr, Fe and Co too low in energy beside many of their compounds, so one that has been made can seem unstable, most of all where that element is among its competing phases.", "In our tests r²SCAN made most magnetic metals' net moments too large, a few by over half. A weak moment can be several times too large, and even a large one may not be real."], "caution": "Some of these results are doubtful; see the notes after them.", "structure": {"cell": {"a": 7.092, "c": 4.457}, "sites": [["La", "4g", 0.1857, 0.6857, 0], ["Fe", "4h", 0.383, 0.883, 0.5], ["Al", "2b", 0, 0, 0.5]], "relaxed_in": "r²SCAN", "starting_structure": "a guess, made by putting other elements into a known structure and scaling its cell"}, "values": {"magnetic_order": "ferromagnetic", "kind_of_order_is_decided_in_this_method": false, "net_moment_μB_per_formula_unit": 4.02, "magnetisation_T": 0.42, "site_moments_μB": {"La": -0.2, "Fe": 2.55, "Al": -0.09}, "spin_polarisation_at_fermi_level_percent": -3, "list_of_orders": [{"order": "parallel spins", "energy_meV_per_magnetic_atom": 0}, {"order": "spins opposed in none of the Fe–Fe pairs at 2.35 Å, none at 4.02 Å and half at 4.46 Å", "energy_meV_per_magnetic_atom": 13.5}, {"order": "spins opposed in none of the Fe–Fe pairs at 2.35 Å, all at 4.02 Å and none at 4.46 Å", "energy_meV_per_magnetic_atom": 15.4}, {"order": "spins opposed in none of the Fe–Fe pairs at 2.35 Å, none at 4.02 Å and all at 4.46 Å", "energy_meV_per_magnetic_atom": 17.4}, {"order": "spins opposed in all of the Fe–Fe pairs at 2.35 Å, half at 4.02 Å and none at 4.46 Å", "energy_meV_per_magnetic_atom": 224}]}, "ground_state": {"method": "r²SCAN", "program": "dft", "energy_above_hull_meV_per_atom": 235}, "notes_on_the_results": {"notes": ["By their coarse meshes of k-points, the list's energies can be several meV off.", "The polarisation is averaged over about 0.1 eV, and is negative since it favours the minority spin.", "The crystal's relaxation moved far from the starting structure.", "The magnetic order is undecided, since the lowest states are too close to rank with confidence. One of them has opposed spins and no net moment, and the values are for another.", "This is the lowest state found from 17 collinear starts. The list's distances and energies, per Fe, are from rougher runs with fewer k-points, on the structure relaxed from parallel spins. With the two compared states relaxed and with the full k-points, the best other state (spins opposed in none of the pairs at 2.35 Å, all at 4.02 Å and none at 4.46 Å) lies 3.0 meV per Fe higher. The list leaves out further states, from +66 up.", "The best other state, which lay at +15.4 meV per Fe in the rougher runs, has relaxed into a structure that differs from the ground state's by a strain of up to 2.6%. A start with parallel spins that is relaxed from there reaches no clearly lower form."]}}